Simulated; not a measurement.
{"material": "amorphous SiO₂/largely crystalline HfO₂ with an oxide layer of 50% Po and 50% Th", "family": "dipole layers between amorphous silica and largely crystalline hafnia", "design": {"dopant": "Th", "codopant": "Po", "share": 50}, "added_cations_1e14_per_cm2": {"Po": 3.63, "Th": 3.63}, "method": "Learned potentials made this structure. NEP89 quenched the two films, and PET-MAD relaxed them, and then, with every mass set to 25 u, melted the middle of the stack at 5000 K, held it at 3200 K for 4.5 ps, cooled it to 1400 K in 9 ps and then to 100 K, and relaxed it. r²SCAN at 500 eV (PAW, Γ point, dipole correction) then relaxed it for up to 12 steps, towards 0.12 eV/Å. Atoms tagged 0 stayed where the potentials put them, and those tagged 2 moved as one body. The undoped stacks' and crystalline oxides' values were calculated beforehand in the DFT code, with the same PAW files. A threshold shift is the vacuum step of a blank, which is the same stack with a layer of HfO₂, less this stack's.", "check_against_measurements": "This method missed its check: for six elements, differences between mean shifts were 0.32 V off, where 0.25 was allowed and predicting no change gives 0.44. That supports a large change's direction, and not its size. The other quantities are unchecked. No measured shift was compared for Po. No measured shift was compared for Th.", "limits": "There is no silicon channel, gate metal or fixed charge, and the layer was put at the interface by hand. The potentials have no explicit long-range electrostatics. PET-MAD's energies favour large dipoles more than r²SCAN's do, so it probably exaggerates differences between layers. The slab's free faces can set its gap. The melt's height is fixed by an assumed volume for each oxide, which the added thickness mostly repeats.", "note": "This is one small glass. Its step scatters from glass to glass by 0.6 to 1.2 V, depending on the layer, so only the mean of many is a prediction. A state's shares are as the DFT code divides it among the atoms, and another division would give other shares.", "zero_of_the_shifts": "The blank only adds HfO₂ to HfO₂, which should shift nothing, yet its vacuum step lies 0.26 ± 0.05 V from that of the stack with no layer, for an unknown cause. So the zero of these shifts is unsure by about that much, and those from the blank were mostly more negative than the measured ones.", "threshold_shift_of_all_cells_V": {"mean": -0.834, "standard_error": 0.07, "cells": 127, "mean_from_the_stack_with_no_layer": -0.569}, "r2SCAN": {"vacuum_step_hafnia_less_silica_eV": -1.687, "slab_gap_eV": 3.832, "highest_filled_state_shares": {"O": 0.95, "Si": 0.0, "Hf": 0.05, "Po": 0.0, "Th": 0.0}, "lowest_empty_state_shares": {"O": 0.5, "Si": 0.0, "Hf": 0.12, "Po": 0.35, "Th": 0.02}, "threshold_shift_V": 0.719, "largest_force_left_eV_per_angstrom": 0.087, "dopants": {"Po": {"effective_coordination_number": 3.94, "oxygen_bond_angstrom": 2.121, "share_of_its_oxygens_on_Si": 0.38, "share_of_its_oxygens_on_Hf": 0.56}, "Th": {"effective_coordination_number": 6.09, "oxygen_bond_angstrom": 2.385, "share_of_its_oxygens_on_Si": 0.43, "share_of_its_oxygens_on_Hf": 0.57}}, "Si_O_Si_bridges": 38, "oxygens_on_one_Si": 20, "O_O_bonds": 0}, "structure_from_the_learned_potentials": {"cell_angstrom": [10.5, 10.5, 30.0], "elements": "O O O Si O O Si O O Si Si Si O O Si Si O Si O Si O Si Si Si O O Si O Si O O O Si Si O O Si O O Si O O Si O O O O O O O O O O Si O Si Si O O Si O O O O O O O O Si O O O O Hf Hf O O O O O O O O Hf Hf O O Hf O O O Hf O O O O Hf Hf O O O O Hf O Hf O O O Hf O Hf Hf O O O O O Hf Hf Hf O O O Hf Hf O O Hf O Hf O O O Hf O Hf O O O O Hf O Hf O Po O O O Po Th O O Po O O O Th Th O Po O Th O O O O O O", "tags": "011011110011110001000010000011011101011110111101000011001110011110001010212112212221211212111111112222111222212212111221122122111222221121122211111111111111111111111111", "positions_angstrom": [[9.99, 1.163, 5.522], [6.472, 1.006, 10.998], [10.241, 2.323, 20.746], [6.334, 0.602, 7.312], [1.157, 0.922, 9.786], [3.85, 9.454, 16.216], [4.156, 0.198, 17.22], [9.076, 3.962, 15.225], [8.33, 4.993, 8.015], [7.31, 4.896, 9.279], [10.29, 1.717, 9.462], [3.937, 8.37, 9.836], [7.755, 9.044, 10.605], [3.776, 1.144, 10.343], [10.016, 8.405, 7.903], [2.273, 7.023, 7.132], [2.165, 5.665, 6.234], [5.868, 5.535, 13.834], [5.89, 4.426, 8.598], [10.462, 2.546, 6.311], [2.137, 4.033, 8.304], [7.879, 7.685, 6.089], [4.004, 4.398, 11.913], [8.198, 4.75, 6.398], [9.816, 9.944, 7.402], [5.176, 10.099, 6.76], [4.969, 8.501, 6.982], [7.59, 0.715, 6.294], [9.037, 5.02, 14.009], [7.599, 6.429, 9.933], [8.616, 7.689, 7.526], [4.729, 2.916, 11.944], [8.905, 3.362, 11.526], [8.619, 7.658, 10.434], [2.608, 6.528, 8.657], [4.326, 1.776, 16.834], [9.007, 10.452, 6.077], [2.693, 4.736, 12.812], [3.629, 4.693, 10.352], [7.564, 0.089, 10.156], [4.915, 9.121, 10.94], [3.49, 7.952, 6.538], [8.605, 7.665, 17.375], [9.949, 8.093, 9.495], [9.005, 0.806, 9.896], [7.403, 0.532, 19.333], [8.546, 9.016, 5.325], [7.742, 3.898, 10.491], [6.987, 0.029, 8.677], [0.841, 7.789, 7.181], [8.214, 6.169, 5.555], [1.482, 3.083, 5.951], [3.132, 7.503, 11.064], [4.921, 1.374, 11.477], [6.249, 7.796, 6.244], [5.566, 3.624, 7.199], [2.35, 5.121, 9.475], [5.598, 7.074, 14.312], [10.13, 2.924, 10.544], [2.477, 4.132, 6.719], [10.492, 2.224, 7.894], [4.729, 0.483, 12.844], [10.092, 6.228, 14.328], [2.803, 9.433, 9.297], [5.246, 5.374, 12.353], [5.664, 2.043, 7.512], [4.088, 3.887, 6.571], [4.992, 8.235, 8.571], [2.464, 0.175, 10.303], [6.736, 4.058, 6.151], [1.039, 5.365, 10.339], [9.41, 3.754, 5.968], [3.622, 0.427, 22.661], [3.952, 0.328, 20.588], [2.209, 5.683, 23.146], [0.155, 0.114, 19.516], [7.932, 7.193, 18.903], [8.83, 2.185, 24.626], [8.832, 9.181, 24.627], [4.908, 2.178, 19.898], [1.094, 0.434, 22.861], [6.345, 3.935, 22.861], [0.772, 9.184, 24.673], [5.231, 7.917, 16.135], [10.126, 0.433, 24.253], [2.487, 2.113, 20.921], [8.246, 1.125, 15.65], [2.21, 9.183, 23.146], [5.581, 7.538, 18.158], [8.831, 5.685, 24.628], [7.779, 2.283, 21.059], [1.265, 5.723, 19.373], [2.676, 4.14, 18.811], [5.687, 10.348, 17.738], [5.094, 5.355, 20.42], [2.437, 9.502, 20.873], [9.759, 0.214, 16.712], [8.917, 0.62, 20.587], [8.873, 7.428, 22.668], [3.58, 9.181, 24.619], [8.874, 0.429, 22.67], [0.771, 2.184, 24.674], [10.257, 3.446, 16.69], [1.905, 7.736, 13.839], [3.785, 3.942, 20.509], [6.346, 0.436, 22.86], [3.62, 3.931, 22.663], [1.092, 3.933, 22.858], [4.873, 7.433, 24.248], [8.551, 9.261, 17.788], [7.462, 9.185, 23.154], [2.208, 2.185, 23.145], [5.394, 4.379, 17.799], [6.019, 2.184, 24.674], [2.353, 5.44, 20.984], [3.168, 0.068, 18.583], [7.669, 5.683, 20.98], [4.873, 0.433, 24.246], [10.126, 3.933, 24.252], [8.919, 3.969, 20.489], [7.67, 4.123, 18.893], [1.095, 7.433, 22.86], [6.347, 7.435, 22.863], [6.322, 5.703, 19.015], [4.873, 3.933, 24.247], [6.02, 5.683, 24.675], [3.702, 6.552, 16.144], [9.071, 7.242, 20.67], [0.887, 9.428, 17.163], [7.46, 2.185, 23.153], [3.578, 2.182, 24.616], [3.58, 5.685, 24.618], [0.773, 5.682, 24.672], [10.126, 7.433, 24.252], [9.62, 9.004, 15.358], [1.589, 9.032, 19.038], [3.622, 7.429, 22.661], [8.096, 9.13, 20.87], [2.124, 7.214, 18.291], [8.871, 3.932, 22.67], [7.461, 5.684, 23.155], [6.02, 9.186, 24.674], [6.677, 9.144, 19.108], [9.152, 1.923, 17.924], [1.106, 2.085, 19.267], [9.34, 7.308, 11.843], [5.229, 4.436, 14.839], [8.308, 10.136, 13.064], [3.786, 8.986, 12.67], [6.519, 2.218, 18.178], [5.333, 9.489, 20.472], [0.629, 1.739, 16.324], [8.089, 8.334, 14.141], [9.943, 6.797, 17.293], [0.01, 4.054, 18.755], [9.601, 4.516, 12.523], [1.239, 7.365, 15.917], [0.995, 6.339, 12.266], [7.501, 5.455, 13.766], [7.168, 1.049, 13.915], [10.195, 5.536, 20.726], [3.621, 4.287, 16.346], [7.454, 7.337, 16.275], [0.282, 7.807, 19.917], [1.335, 4.719, 16.342], [6.501, 9.456, 14.911], [8.312, 2.346, 12.624], [2.245, 10.07, 11.822]]}, "structure_after_r2SCAN": {"cell_angstrom": [10.5, 10.5, 30.0], "elements": "O O O Si O O Si O O Si Si Si O O Si Si O Si O Si O Si Si Si O O Si O Si O O O Si Si O O Si O O Si O O Si O O O O O O O O O O Si O Si Si O O Si O O O O O O O O Si O O O O Hf Hf O O O O O O O O Hf Hf O O Hf O O O Hf O O O O Hf Hf O O O O Hf O Hf O O O Hf O Hf Hf O O O O O Hf Hf Hf O O O Hf Hf O O Hf O Hf O O O Hf O Hf O O O O Hf O Hf O Po O O O Po Th O O Po O O O Th Th O Po O Th O O O O O O", "tags": "011011110011110001000010000011011101011110111101000011001110011110001010212112212221211212111111112222111222212212111221122122111222221121122211111111111111111111111111", "positions_angstrom": [[9.99, 1.163, 5.522], [6.538, 1.088, 11.002], [10.569, 2.582, 20.431], [6.334, 0.602, 7.312], [1.192, 0.964, 9.781], [4.09, 9.701, 15.904], [4.405, 0.472, 16.883], [9.18, 4.23, 15.098], [8.33, 4.993, 8.015], [7.31, 4.896, 9.279], [10.316, 1.732, 9.451], [4.008, 8.467, 9.847], [7.767, 9.073, 10.616], [3.825, 1.267, 10.334], [10.016, 8.405, 7.903], [2.273, 7.023, 7.132], [2.165, 5.665, 6.234], [6.081, 5.761, 13.567], [5.89, 4.426, 8.598], [10.462, 2.546, 6.311], [2.137, 4.033, 8.304], [7.879, 7.685, 6.089], [4.143, 4.529, 11.856], [8.198, 4.75, 6.398], [9.816, 9.944, 7.402], [5.176, 10.099, 6.76], [4.969, 8.501, 6.982], [7.59, 0.715, 6.294], [9.21, 5.248, 13.845], [7.629, 6.444, 9.938], [8.616, 7.689, 7.526], [4.841, 3.035, 11.94], [9.004, 3.478, 11.49], [8.629, 7.687, 10.41], [2.608, 6.528, 8.657], [4.584, 2.027, 16.426], [9.007, 10.452, 6.077], [2.917, 4.933, 12.84], [3.665, 4.718, 10.316], [7.589, 0.122, 10.145], [4.992, 9.244, 10.916], [3.49, 7.952, 6.538], [8.826, 7.904, 17.104], [9.971, 8.108, 9.491], [9.035, 0.821, 9.883], [7.644, 0.804, 19.005], [8.546, 9.016, 5.325], [7.787, 3.924, 10.483], [6.987, 0.029, 8.677], [0.841, 7.789, 7.181], [8.214, 6.169, 5.555], [1.482, 3.083, 5.951], [3.218, 7.578, 11.03], [4.981, 1.492, 11.457], [6.249, 7.796, 6.244], [5.566, 3.624, 7.199], [2.374, 5.121, 9.453], [5.764, 7.295, 14.012], [10.181, 2.95, 10.515], [2.477, 4.132, 6.719], [10.492, 2.224, 7.894], [4.765, 0.622, 12.829], [10.296, 6.428, 14.159], [2.878, 9.528, 9.295], [5.439, 5.511, 12.105], [5.664, 2.043, 7.512], [4.088, 3.887, 6.571], [4.992, 8.235, 8.571], [2.529, 0.273, 10.287], [6.736, 4.058, 6.151], [1.078, 5.346, 10.345], [9.41, 3.754, 5.968], [3.959, 0.727, 22.303], [4.262, 0.649, 20.235], [2.546, 5.984, 22.788], [0.402, 0.402, 19.061], [8.144, 7.474, 18.611], [9.167, 2.485, 24.267], [9.169, 9.481, 24.268], [5.207, 2.449, 19.546], [1.431, 0.734, 22.502], [6.682, 4.235, 22.503], [1.109, 9.485, 24.314], [5.461, 8.143, 15.855], [10.463, 0.733, 23.894], [2.788, 2.409, 20.576], [8.32, 1.36, 15.572], [2.547, 9.484, 22.788], [5.809, 7.81, 17.856], [9.168, 5.985, 24.27], [8.09, 2.585, 20.688], [1.564, 6.003, 19.076], [2.943, 4.374, 18.477], [5.908, 10.624, 17.453], [5.414, 5.614, 20.097], [2.723, 9.828, 20.532], [10.021, 0.432, 16.489], [9.204, 0.919, 20.203], [9.21, 7.728, 22.31], [3.917, 9.481, 24.261], [9.211, 0.729, 22.311], [1.109, 2.485, 24.315], [10.47, 3.728, 16.474], [2.073, 7.989, 13.644], [4.115, 4.197, 20.147], [6.683, 0.736, 22.502], [3.958, 4.231, 22.304], [1.43, 4.234, 22.5], [5.21, 7.734, 23.889], [8.797, 9.504, 17.504], [7.799, 9.485, 22.795], [2.545, 2.485, 22.787], [5.641, 4.61, 17.477], [6.357, 2.484, 24.316], [2.687, 5.726, 20.631], [3.41, 0.394, 18.241], [7.987, 5.946, 20.635], [5.21, 0.733, 23.888], [10.463, 4.233, 23.894], [9.231, 4.247, 20.13], [7.992, 4.433, 18.501], [1.432, 7.733, 22.501], [6.684, 7.735, 22.504], [6.585, 5.951, 18.652], [5.21, 4.233, 23.888], [6.357, 5.983, 24.316], [3.912, 6.754, 15.855], [9.351, 7.525, 20.324], [1.158, 9.669, 16.84], [7.797, 2.485, 22.794], [3.916, 2.482, 24.258], [3.918, 5.985, 24.259], [1.11, 5.983, 24.314], [10.463, 7.733, 23.893], [9.824, 9.277, 15.102], [1.863, 9.326, 18.742], [3.96, 7.729, 22.303], [8.39, 9.427, 20.527], [2.412, 7.508, 18.002], [9.208, 4.232, 22.311], [7.798, 5.984, 22.796], [6.357, 9.486, 24.315], [6.914, 9.421, 18.818], [9.391, 2.221, 17.728], [1.416, 2.372, 18.947], [9.404, 7.424, 11.812], [5.528, 4.642, 14.592], [8.475, 10.41, 12.924], [3.884, 9.15, 12.649], [6.896, 2.48, 17.762], [5.605, 9.769, 20.197], [0.827, 2.016, 16.088], [8.314, 8.58, 13.904], [10.169, 7.04, 17.079], [0.319, 4.301, 18.494], [9.764, 4.651, 12.406], [1.487, 7.572, 15.723], [1.151, 6.557, 12.104], [7.71, 5.742, 13.53], [7.273, 1.23, 13.815], [10.498, 5.833, 20.397], [3.846, 4.492, 16.016], [7.691, 7.534, 16.004], [0.573, 8.111, 19.627], [1.542, 4.994, 16.104], [6.682, 9.632, 14.713], [8.414, 2.56, 12.669], [2.32, 10.17, 11.805]]}, "run_times": ["melt and quench of 2 cells with the learned potential PET-MAD, 64 runs (168 atoms): 4,283 to 6,099 s each on 4 vCPUs (AMD EPYC).", "r²SCAN relaxation, 128 runs (168 atoms): 510 to 3,477 s each on 16 vCPUs (AMD EPYC, Intel Xeon).", "HSE06 single point, 4 runs (168 atoms): 760 to 1,526 s each on 16 vCPUs (AMD EPYC, Intel Xeon)."]}